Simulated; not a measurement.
{"formula": "Na3Bi", "space_group": "Fm-3m", "property": "band gap", "method": {"name": "HSE06, without phonons or spin–orbit coupling, but for the values that name the coupling", "program": "dft"}, "notes": ["The change that spin–orbit coupling makes to the gap is from HSE06 made self-consistent with it.", "In our tests on 16 gaps under 4 eV, HSE06 with the coupling was 0.2 eV narrower than measured on average, and it can be 1 eV narrower in an ionic crystal."], "caution": "Some of these results are doubtful; see the notes after them.", "values": {"band_gap_eV": 0.18, "gap_type": "direct", "valence_top_at": "Γ", "conduction_bottom_at": "Γ", "least_direct_gap_eV": 0.18, "band_gap_with_spin_orbit_eV": 0.0}, "measured": ["Measured on Na3Bi (P63/mmc): band gap 0.36 eV (film, 1 layer, 5 K, scanning tunnelling spectroscopy).", "Measured on Na3Bi (6-layer polytype, P63/mmc): band gap 0.07 eV (film, 4 layers, 4.5 K, scanning tunnelling spectroscopy).", "Measured on Na3Bi (P63/mmc): band gap 0.3 eV (film, 2 layers, 5 K, scanning tunnelling spectroscopy).", "Measured on Na3Bi (monolayer (single triple layer), (001) oriented, P63/mmc): band gap 0.44 eV (monolayer, film, 5 K, scanning tunnelling spectroscopy).", "Measured on Na3Bi (bilayer (two triple layers), (001) oriented, P63/mmc): band gap 0.41 eV (few layers, film, 2 layers, 5 K, scanning tunnelling spectroscopy)."], "structure": {"cell": {"a": 7.564}, "sites": [["Na", "4a", 0, 0, 0], ["Na", "8c", 0.25, 0.25, 0.25], ["Bi", "4b", 0.5, 0.5, 0.5]], "relaxed_in": "r²SCAN+rVV10", "starting_structure": "a calculated one from the Materials Cloud three-dimensional crystals database, as copied in the data set Massive Atomic Diversity"}, "ground_state": {"method": "r²SCAN+rVV10", "program": "dft", "energy_above_hull_meV_per_atom": 10, "band_gap_eV": 0.27, "band_gap_with_spin_orbit_eV": 0.0, "magnetic_order": "none"}, "notes_on_the_results": {"notes": ["With the coupling, any gap is under 0.05 eV.", "The remaining notes are on the crystal's structure and ground state.", "The crystal lies 10 meV per atom above another structure of this formula, a measured one (COD 1010291) in space group P6_3/mmc."], "on_the_method": {"known_error": "In our tests on 27 semiconductors to which it gave under 1 eV, HSE06 missed the measured gap by 0.2 eV on average."}}, "run_times": {"this_property": ["HSE06 single point with band energies, 3 runs (4 atoms, 5×5×5 k-mesh): from 8 s to 10 s (both of those: bands at 2 k-points) on 16 vCPUs (AMD EPYC), summing to 27 s.", "HSE06+SOC single point (4 atoms, 5×5×5 k-mesh): 28 s on 16 vCPUs (AMD EPYC).", "Together these used 15 vCPU-minutes."]}}